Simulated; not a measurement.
{"formula": "CeSF", "space_group": "P4/nmm", "property": "band gap", "method": {"name": "HSE06, without phonons or spin–orbit coupling", "program": "dft", "known_error": "We have no test on such magnets, and in our tests on 44 magnetic insulators of 3d metals HSE06 missed the measured gap by 0.7 eV on average."}, "notes": ["The remaining notes are on the crystal's structure and ground state.", "r²SCAN leaves the 4f electron of trivalent Ce at the Fermi level, which can make an insulator a metal. A partly filled 4f shell has several states in r²SCAN, and a calculation can end in one that is up to 0.1 eV per atom above the lowest.", "r²SCAN can choose the wrong magnetic order, or give one to a crystal that really has none."], "caution": "The crystal's structure or ground state is in some doubt; see the notes after the results.", "structure": {"origin_choice": 2, "cell": {"a": 3.993, "c": 6.96}, "sites": [["Ce", "2c", 0.25, 0.25, 0.2303], ["S", "2c", 0.25, 0.25, 0.6501], ["F", "2a", 0.75, 0.25, 0]], "relaxed_in": "r²SCAN", "starting_structure": "a measured one from the Crystallography Open Database"}, "values": {"band_gap_eV": 2.02, "gap_type": "direct", "valence_top_at": "Γ", "conduction_bottom_at": "Γ", "least_direct_gap_eV": 2.02}, "measured": ["The measured optical gap is 2.08 eV, at an unstated temperature, by optical spectroscopy, taken here to be of the form with space group P4/nmm (quoted by Galler et al., arXiv:2101.01463, 2021).", "A measured optical gap includes the effect of vibrations, which usually narrow it, by as much as 1 eV in the widest gaps. The exciton's binding lowers it too, and only some calculations include that. It can lie above a calculated one where the gap is indirect or forbidden, or where it is read from a Tauc plot, which depends on the kind of transition that is assumed.", "Measured: optical gap 2.3 eV (tetragonal, PbFCl type, diffuse reflectance)."], "ground_state": {"method": "r²SCAN", "program": "dft", "energy_above_hull_meV_per_atom": 0, "band_gap_eV": 0.15, "magnetic_order": "ferromagnetic", "kind_of_order_is_decided_in_this_method": false}, "notes_on_the_results": {"notes": ["Both edges belong to the majority spin.", "The remaining notes are on the crystal's structure and ground state.", "The magnetic order is undecided, since the lowest states are too close to rank with confidence.", "The gap depends on the order: in r²SCAN and on the same k-points, another state, with opposed spins and no net moment, has a gap that is 0.11 eV wider.", "A distortion to a lower symmetry strains the crystal by up to 0.3%, which is averaged out in the structure that is given."]}, "run_times": {"this_property": ["HSE06 single point (6 atoms, 64 k-points, spin-polarised): 57 s on 16 vCPUs (AMD EPYC)."]}}